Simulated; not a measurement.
{"series": "A molecule breaks one of a surface atom's bonds (the etchant: H₂O; the proton's relay: H₂O; the surface: amorphous Si₃N₄ with 4.3 NH₂ and 4.3 NH per nm²; the site: 3; the atom's end groups at first: (OH); the kind of bond: one to the solid; the earlier steps' gas: H₂O)", "what_changes": "the number of earlier steps on that atom", "about": "These values are gathered from the members' own records, and the series may have further members that aren't given here. A pair of members is compared in the methods that have both. The methods disagree on it if two put it in opposite orders, each by more than any stated margin, and it's otherwise too close to tell if one is within that margin. Signs are counted likewise. A percentage is null where the mean size is within the margin. Agreement between methods doesn't show that they're right.", "quantities": [{"quantity": "the barrier from the lowest earlier minimum on the surface to the saddle, in eV"}, {"quantity": "the largest rise on the whole way from the reactants to the products, any desorption included, in eV"}, {"quantity": "the saddle's energy from the gas, in eV"}, {"quantity": "the adsorption energy, in eV", "methods_and_checks": ["Plane-wave PAW DFT on slabs in VASP 6.6.1, with no zero-point terms. A learned potential proposed the structures, r²SCAN+rVV10 converged them, and any other method is a single point on those. Where 17 saddles from the same search were set against experiments, mostly for small molecules on silicon and metals, r²SCAN+rVV10's energy from the gas was off by 0.38 eV on average (70% of their mean size), and too low in 16. Against seven measured activation energies of eliminations from silanes, halodisilanes and germanes in the gas, r²SCAN+rVV10 with zero-point terms was off by 0.18 eV on average (8%), and missed our mark on the changes between like reactions (0.28 eV off, or about 100% of their mean size). On those molecules ωB97M-V (7%) and CCSD(T) (5%) met our marks. The highest step of one atom's removal didn't predict the measured activation energies of eight whole etches of Si and SiO₂, and missed our mark. Three of those, all by halogens or their atoms, had a stage for which no path to a stable product was found, and the other five were off by 0.8 eV on average (about 80%). These checks, and any counts of repeated searches, are from calculations in our DFT code, another code. The quickest 26 of 28 steps that were searched afresh in both codes had the same sort of outcome, though in one a search found only a part of the path. Their r²SCAN+rVV10 barriers and other energies differed by a mean 0.018 eV (under 2%), and by at most 0.05 eV but for two reaction energies (0.13 and 0.28 eV), whose searches probably found different products. The other 2 weren't compared. RPBE has no dispersion term, so can put a state that dispersion binds, as it does a large adsorbed molecule, far too high. The methods' agreement is therefore also counted without it."], "agreement": {"margin": 0.03, "all methods but RPBE": {"on_each_pair's_order": {"agree": 0, "disagree": 0, "too_close_to_tell": 3}}, "all methods": {"on_each_pair's_order": {"agree": 0, "disagree": 0, "too_close_to_tell": 3}}, "HSE06-D3(BJ) against r²SCAN+rVV10": {"on_each_pair's_order": {"agree": 0, "disagree": 0, "too_close_to_tell": 3}, "mean_difference": 0.08, "mean_absolute_difference_as_percent_of_the_mean_size": 6.1}, "rev-vdW-DF2 against r²SCAN+rVV10": {"on_each_pair's_order": {"agree": 0, "disagree": 0, "too_close_to_tell": 3}, "mean_difference": 0.117, "mean_absolute_difference_as_percent_of_the_mean_size": 8.9}, "RPBE against r²SCAN+rVV10": {"on_each_pair's_order": {"agree": 0, "disagree": 0, "too_close_to_tell": 3}, "mean_difference": 0.91, "mean_absolute_difference_as_percent_of_the_mean_size": 69.5}}}, {"quantity": "the reaction energy, in eV", "methods_and_checks": ["Plane-wave PAW DFT on slabs in VASP 6.6.1, with no zero-point terms. A learned potential proposed the structures, r²SCAN+rVV10 converged them, and any other method is a single point on those. Where 17 saddles from the same search were set against experiments, mostly for small molecules on silicon and metals, r²SCAN+rVV10's energy from the gas was off by 0.38 eV on average (70% of their mean size), and too low in 16. Against seven measured activation energies of eliminations from silanes, halodisilanes and germanes in the gas, r²SCAN+rVV10 with zero-point terms was off by 0.18 eV on average (8%), and missed our mark on the changes between like reactions (0.28 eV off, or about 100% of their mean size). On those molecules ωB97M-V (7%) and CCSD(T) (5%) met our marks. The highest step of one atom's removal didn't predict the measured activation energies of eight whole etches of Si and SiO₂, and missed our mark. Three of those, all by halogens or their atoms, had a stage for which no path to a stable product was found, and the other five were off by 0.8 eV on average (about 80%). These checks, and any counts of repeated searches, are from calculations in our DFT code, another code. The quickest 26 of 28 steps that were searched afresh in both codes had the same sort of outcome, though in one a search found only a part of the path. Their r²SCAN+rVV10 barriers and other energies differed by a mean 0.018 eV (under 2%), and by at most 0.05 eV but for two reaction energies (0.13 and 0.28 eV), whose searches probably found different products. The other 2 weren't compared. RPBE has no dispersion term, so can put a state that dispersion binds, as it does a large adsorbed molecule, far too high. The methods' agreement is therefore also counted without it."], "agreement": {"margin": 0.03, "all methods but RPBE": {"on_each_pair's_order": {"agree": 3, "disagree": 0}}, "all methods": {"on_each_pair's_order": {"agree": 1, "disagree": 1, "too_close_to_tell": 1}}, "HSE06-D3(BJ) against r²SCAN+rVV10": {"on_each_pair's_order": {"agree": 3, "disagree": 0}, "mean_difference": 0.13, "mean_absolute_difference_as_percent_of_the_mean_size": 18.1}, "rev-vdW-DF2 against r²SCAN+rVV10": {"on_each_pair's_order": {"agree": 3, "disagree": 0}, "mean_difference": 0.117, "mean_absolute_difference_as_percent_of_the_mean_size": 16.3}, "RPBE against r²SCAN+rVV10": {"on_each_pair's_order": {"agree": 1, "disagree": 1, "too_close_to_tell": 1}, "mean_difference": 0.0967, "mean_absolute_difference_as_percent_of_the_mean_size": 95.3}}}]}